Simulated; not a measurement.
{"formula": "Sc2Mn3Co", "space_group": "Cmcm", "property": "plasma frequency and Fermi velocity", "method": {"name": "r²SCAN", "program": "The DFT code and BoltzTraP2 26.3.1", "known_error": "In our tests on 28 metals, its plasma frequencies missed the measured ones by 13% in the median and were mostly too high, most of all in the magnets Fe and FeSn, at 1.7 and 2.6 times the measured."}, "notes": ["BoltzTraP2 interpolated the bands from 505 irreducible k-points. The sums over the Fermi surface are at 300 K, without spin–orbit coupling. The plasma frequency is Drude's, unscreened. All electrons are taken to have one mean free path λ, which isn't calculated. Correlations that make electrons heavier are left out.", "These are the figures of the magnetic order that is given, and can change much with that order.", "The remaining notes are on the crystal's structure and ground state.", "r²SCAN puts the magnetic metals Cr, Fe and Co too low in energy beside many of their compounds, so one that has been made can seem unstable, most of all where that element is among its competing phases.", "A non-collinear magnetic order, of which none was calculated, may be lower.", "r²SCAN can give a metal moments that are too large, or that the real one lacks, and can choose the wrong order.", "r²SCAN's large moments on Mn made several metals' volumes over 5% too large in our tests."], "caution": "The crystal's structure or ground state is in some doubt; see the notes after the results.", "values": {"plasma_frequency_eV": 2.24, "rms_fermi_velocity_1e5_m_per_s": 2.18, "resistivity_times_mean_free_path_1e-16_ohm_m2": 23.5, "lowest_plasma_frequency_eV": 2.14, "highest_plasma_frequency_eV": 2.33, "resistivity_times_mean_free_path_along_best_axis_1e-16_ohm_m2": 22.2, "resistivity_times_mean_free_path_along_worst_axis_1e-16_ohm_m2": 26.3, "spin_polarisation_of_current_percent": 12}, "structure": {"cell": {"a": 5.262, "b": 8.579, "c": 8.326}, "sites": [["Sc", "8f", 0, 0.3337, 0.0614], ["Mn", "4c", 0, 0.8277, 0.25], ["Mn", "8g", 0.2458, 0.079, 0.25], ["Co", "4a", 0, 0, 0]], "relaxed_in": "r²SCAN", "starting_structure": "a calculated one from the Open Quantum Materials Database"}, "ground_state": {"method": "r²SCAN", "program": "dft", "energy_above_hull_meV_per_atom": 33, "magnetic_order": "ferrimagnetic", "kind_of_order_is_decided_in_this_method": false}, "notes_on_the_results": {"notes": ["The plasma frequency is 2.33 eV along a, 2.26 along b and 2.14 along c, with a root mean square of 2.24.", "The resistivity times λ is 22.2 × 10⁻¹⁶ Ω m² along b, 22.4 along a and 26.3 along c, with a harmonic mean of 23.5.", "The mean plasma frequency is 1.68 eV for the majority spin and 1.49 eV for the minority spin, which add in squares. In these sums the two spins have 0.27 and 0.37 states per eV and atom, with root-mean-square velocities of 2.51 and 1.90 × 10⁵ m/s. With one relaxation time, the current's spin polarisation is 12%, in favour of the majority spin.", "The remaining notes are on the crystal's structure and ground state.", "The crystal's relaxation began in space group P6_3/mmc with 12 atoms in the primitive cell, and didn't keep that symmetry.", "The magnetic order is undecided, since the runs disagree on how the lowest states rank."]}, "run_times": {"this_property": ["r²SCAN single point with band energies, 6 runs (12 atoms, 500 k-points, spin-polarised): from 22 s (bands at 253 k-points) to 46 s (bands at 320 k-points) on 16 vCPUs (AMD EPYC), summing to 3.3 min.", "BoltzTraP2, band interpolation and Boltzmann transport, 3 runs (12 atoms, 19 bands): from 7 s (78 irreducible k-points) to 8 s (200 irreducible k-points) on 4 vCPUs (AMD EPYC), summing to 22 s.", "Together these used 55 vCPU-minutes."]}}